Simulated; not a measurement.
{"molecule": "LaCl3(CO)", "what": "How carbonyltrichlorolanthanum ionises, takes up an electron and breaks into ions, in the gas", "formula": "CCl3LaO", "ligands": {"CO": "carbonyl"}, "about": "Each species is calculated as one molecule in vacuum, in its lowest form found. Molecules are chosen to fill series, and some have never been made.", "series": ["The ions of MCl3(CO), in the gas", "The ions of LaCl3L (L neutral), in the gas", "Ions by the loss of Cl from MCl3(CO), in the gas", "Ions by the loss of Cl from LaCl3L (L neutral), in the gas", "Ions by the loss of CO from MCl3(CO), in the gas", "Ions by the loss of L from LaCl3L (L neutral), in the gas"], "method": {"program": "PySCF 2.15.1, with density fitting. Our own code converges most of its orbitals, by direct minimisation, moves the atoms, and does some of its sums in a faster order.", "structures": "Relaxed in ωB97X-D3(BJ) and def2-TZVP (def2-SVP on C and H past 12 atoms), with core potentials beyond Kr, and with diffuse s and p functions for an anion. Differences of its forces gave the harmonic vibrations. Hirshfeld's charges and spins rest on spherical, spin-restricted Hartree–Fock atoms in their ground configurations, with fractional fillings.", "search": "A neutral's shapes, conformers and spins were searched with the learned potential OrbMol-v2, and then with DFT. Each ion was relaxed in its likely spins, first in def2-SVP, from the neutral's structure, from forms that the potential proposed and, with up to 8 atoms, from stretched and bent ones. It's the lowest form that any start reached, even if its bonds changed. Other isomers weren't searched for, and may lie lower. For LaCl3(CO)⁺ and LaCl2(CO)⁺, a low form with other bonds that the search had passed over was then tried in ωB97M-V. Whatever its spin, such a further form is given only if, with the shared terms, it's over 0.05 eV below the first in ωB97M-V, and below it in another functional too.", "energies": "Differences of single points on those structures, with all electrons and scalar relativity (X2C), in x2c-TZVPPall with diffuse s, p and d functions (on H, x2c-TZVPall with a diffuse s). Each electronic state is the lowest found in ωB97X-D3(BJ), and the other methods start from it. Open shells are unrestricted, and so is a singlet where that was found to lower it. The main method is ωB97M-V, whose VV10 term is added after convergence, and B2GP-PLYP is a double hybrid. Each species has the spin that is lowest in ωB97M-V, unless all three other functionals put another lower. PBE0, and r²SCAN more so, tend to spread a hole or an extra electron too widely, which makes such ions too stable. An anion counts only if it holds its electron, in ωB97M-V and at its own structure, since the energy of one that doesn't depends on the basis.", "CCSD(T)": "On BHandHLYP's determinant of the same state, in x2c-QZVPPall with diffuse s to f functions (on H, x2c-TZVPPall with diffuse s and p). The empty orbitals are cut to the natural ones with fillings over about 10⁻⁴, and MP2 adds the rest. The valence is correlated, with the outer core of groups 1 to 12 and the filled d shell of groups 13 and 14. It isn't extrapolated to a complete basis.", "shared_terms": "Every method's value includes the same spin–orbit shift, from two-component X2C with Boettger's screening, in a split-valence basis, with 30% exact and 70% non-collinear Slater exchange, whose spin part is scaled where a transition metal's spin would otherwise change. In tests that scaling itself lowered a state by up to 0.14 eV (2% of an ionisation energy), and which states had it isn't recorded. The shift can also miss much of a degenerate level's lowering, which matters most in small radicals of heavy metals. Adiabatic values and thresholds are for 0 K, with the same unscaled zero-point energies. Vertical ones have none. An affinity is positive where the anion lies below the neutral.", "neutrals_whose_search_was_refined_in_PBE0-D3(BJ)_in_dft": ["LaCl3(CO)", "LaCl3", "CO"]}, "checks_against_measurements": ["On 24 measured vertical ionisation energies of transition metals' compounds (d⁰ and d¹⁰ halides and oxides, metallocenes and two carbonyls), ωB97M-V is off by a mean of 0.22 eV (2.3%), which passes the limit of 5% that was set beforehand, as do its trends. It had no case like this one, so this counts as unchecked.", "On 23 measured adiabatic ionisation energies of transition metals' compounds (small oxides, carbonyls, Cp compounds and three monofluorides), ωB97M-V is off by a mean of 0.22 eV (2.9%), which passes the limit of 5% that was set beforehand, as do its trends. It had no case like this one, so this counts as unchecked.", "On 36 measured adiabatic electron affinities of transition metals' compounds (mostly oxides and carbonyls, with only two halides), ωB97M-V is off by a mean of 0.20 eV (9.8%), which passes the limit of 12% that was set beforehand, as do its trends. It had no case like this one, so this counts as unchecked.", "On 14 measured vertical detachment energies (two thirds of them of metal halides' closed-shell anions), ωB97M-V is off by a mean of 0.13 eV (2.7%), but that is too few to judge. It gave no value for 1 more. Its mean signed error is -2.0%, and its largest is 0.22 eV. Its differences between related molecules are 17% off, and 5 of the 5 that are clearly not zero have the right sign. The other methods' mean errors are PBE0-D3(BJ) 11.1% on 14, r²SCAN-D4 15.0% on 14, B2GP-PLYP-D3(BJ) 5.4% on 14, CCSD(T) 1.2% on 14.", "On 16 measured thresholds of dissociative ionisation (of halomethanes, three hydrides and three carbonyls), ωB97M-V is off by a mean of 0.25 eV (2.1%), which passes the limit of 3% that was set beforehand, as do its trends. It had no case like this one, so this counts as unchecked.", "Vertical affinities and the other thresholds have no check of their own."], "check_of_the_search": "120 of these molecules, of up to 25 atoms, were drawn at random and calculated again from other starts, with twice the search. Of 63 main-group ones, 59 kept their ionisation energies and adiabatic affinity within 0.05 eV (about 0.5% of an ionisation energy), and in 1 a value changed by over 0.2 eV or only one search found the ion. Of 57 with a transition metal, 54 kept their ionisation energies and adiabatic affinity within 0.05 eV (about 0.5% of an ionisation energy), and in none a value changed by over 0.2 eV or only one search found the ion.", "check_in_a_second_code": "Psi4 1.11 repeated ωB97M-V's single points for 56 small molecules drawn at random, from its own first guess and with no search for the electronic state. Of 99 adiabatic ionisation energies and affinities, 88 agree within 0.02 eV (about 0.2% of an ionisation energy, or 1% of an affinity), and 9 differ by over 0.1 eV. In 8 of those Psi4's total energies are the higher, as they would be if it stopped in a higher state. The median difference is 0.3 meV. ", "ionisation": {"vertical_ionisation_energy": {"eV": {"ωB97M-V": 11.11, "PBE0-D3(BJ)": 10.49, "r²SCAN-D4": 10.17, "B2GP-PLYP-D3(BJ)": 10.83, "CCSD(T)": 11.11}, "agreement": "They agree on its sign, and span 0.94 eV (8% of ωB97M-V's).", "of_which_eV": {"spin–orbit": -0.01}}, "adiabatic_ionisation_energy": {"eV": {"ωB97M-V": 10.01, "PBE0-D3(BJ)": 9.82, "r²SCAN-D4": 9.76, "B2GP-PLYP-D3(BJ)": 9.99, "CCSD(T)": 10.08}, "agreement": "They agree on its sign, and span 0.32 eV (3% of ωB97M-V's).", "of_which_eV": {"zero-point": 0.01, "spin–orbit": 0.01}}, "the_ion's_relaxation_from_the_neutral's_structure_in_ωB97M-V_eV": -1.13, "the_orbital_that_is_emptied_in_ωB97M-V": {"percent_on": {"Cl 3p": 96}, "rms_radius_Å": 2.7, "without_that_electron_it_is_a": "doublet"}}, "attachment": {"vertical_electron_affinity": {"eV": {"ωB97M-V": 0.6, "PBE0-D3(BJ)": 0.92, "r²SCAN-D4": 1.02, "B2GP-PLYP-D3(BJ)": 0.58, "CCSD(T)": 0.51}, "agreement": "They agree on its sign, and span 0.51 eV (85% of ωB97M-V's).", "of_which_eV": {"spin–orbit": 0.0}}, "adiabatic_electron_affinity": {"eV": {"ωB97M-V": 1.75, "PBE0-D3(BJ)": 1.95, "r²SCAN-D4": 2.0, "B2GP-PLYP-D3(BJ)": 1.76, "CCSD(T)": 1.7}, "agreement": "They agree on its sign, and span 0.30 eV (17% of ωB97M-V's).", "of_which_eV": {"zero-point": 0.03, "spin–orbit": 0.02}}, "anion's_vertical_detachment_energy": {"eV": {"ωB97M-V": 2.56, "PBE0-D3(BJ)": 2.72, "r²SCAN-D4": 2.7, "B2GP-PLYP-D3(BJ)": 2.46, "CCSD(T)": 2.41}, "agreement": "They agree on its sign, and span 0.31 eV (12% of ωB97M-V's).", "of_which_eV": {"spin–orbit": 0.01}}, "the_ion's_relaxation_from_the_neutral's_structure_in_ωB97M-V_eV": -1.11, "the_extra_electron's_orbital_in_the_relaxed_anion_in_ωB97M-V": {"percent_on": {"C 2p": 47, "O 2p": 21, "La 5d": 21, "beyond the free atoms' filled and partly filled shells": 8}, "rms_radius_Å": 1.8, "without_that_electron_it_is_a": "singlet"}}, "breaking": {"a_threshold_is": "The least energy that an electron has to bring, for two parts at rest in their lowest forms. An ion can appear later than that, since no barrier or rate of breaking is calculated, and attachment happens only at the molecule's resonances, which aren't calculated either. A negative threshold means that the step gives out energy. To break a bond into neutrals or an ion pair, an electron usually has to excite the molecule first, which can take several eV more than the energy given. Only the breaks that are listed were calculated, and another, such as one within a ligand or the loss of H2 or HX, may need less.", "breaks": [{"parts": [{"species": "LaCl2(CO)", "name": "carbonyldichlorolanthanum", "spins": {"LaCl2(CO)": "doublet", "LaCl2(CO)⁺": "singlet", "LaCl2(CO)⁻": "triplet"}, "in_ωB97M-V_eV": {"adiabatic ionisation energy": 6.2, "adiabatic electron affinity": 1.14}}, {"species": "Cl", "name": "chlorine atom", "spins": {"Cl": "doublet", "Cl⁺": "triplet", "Cl⁻": "singlet"}, "in_ωB97M-V_eV": {"adiabatic ionisation energy": 12.99, "adiabatic electron affinity": 3.59}}], "thresholds": [{"bond dissociation energy at 0 K": "LaCl3(CO) → LaCl2(CO) + Cl", "eV": {"ωB97M-V": 4.99, "PBE0-D3(BJ)": 4.71, "r²SCAN-D4": 4.69, "B2GP-PLYP-D3(BJ)": 5.0, "CCSD(T)": 5.02}, "agreement": "They agree on its sign, and span 0.33 eV (7% of ωB97M-V's).", "of_which_eV": {"zero-point": -0.04, "spin–orbit": -0.04}}, {"dissociative ionisation": "e⁻ + LaCl3(CO) → LaCl2(CO)⁺ + Cl + 2 e⁻", "eV": {"ωB97M-V": 11.19, "PBE0-D3(BJ)": 11.11, "r²SCAN-D4": 11.15, "B2GP-PLYP-D3(BJ)": 11.15, "CCSD(T)": 11.15}, "agreement": "They agree on its sign, and span 0.08 eV (1% of ωB97M-V's).", "of_which_eV": {"zero-point": -0.03, "spin–orbit": -0.03}, "dissociation_energy_of_LaCl3(CO)⁺_into_these_in_ωB97M-V_eV": 1.18}, {"dissociative ionisation": "e⁻ + LaCl3(CO) → LaCl2(CO) + Cl⁺ + 2 e⁻", "eV": {"ωB97M-V": 17.98, "PBE0-D3(BJ)": 17.68, "r²SCAN-D4": 17.72, "B2GP-PLYP-D3(BJ)": 17.88, "CCSD(T)": 17.92}, "agreement": "They agree on its sign, and span 0.30 eV (2% of ωB97M-V's).", "of_which_eV": {"zero-point": -0.04, "spin–orbit": -0.02}, "dissociation_energy_of_LaCl3(CO)⁺_into_these_in_ωB97M-V_eV": 7.97}, {"dissociative attachment": "e⁻ + LaCl3(CO) → LaCl2(CO)⁻ + Cl", "eV": {"ωB97M-V": 3.86, "PBE0-D3(BJ)": 3.46, "r²SCAN-D4": 3.41, "B2GP-PLYP-D3(BJ)": 3.78, "CCSD(T)": 3.73}, "agreement": "They agree on its sign, and span 0.45 eV (12% of ωB97M-V's).", "of_which_eV": {"zero-point": -0.05, "spin–orbit": -0.02}, "dissociation_energy_of_LaCl3(CO)⁻_into_these_in_ωB97M-V_eV": 5.61}, {"dissociative attachment": "e⁻ + LaCl3(CO) → LaCl2(CO) + Cl⁻", "eV": {"ωB97M-V": 1.41, "PBE0-D3(BJ)": 1.19, "r²SCAN-D4": 1.12, "B2GP-PLYP-D3(BJ)": 1.49, "CCSD(T)": 1.5}, "agreement": "They agree on its sign, and span 0.38 eV (27% of ωB97M-V's).", "of_which_eV": {"zero-point": -0.04, "spin–orbit": 0.0}, "dissociation_energy_of_LaCl3(CO)⁻_into_these_in_ωB97M-V_eV": 3.16}, {"ion pair": "e⁻ + LaCl3(CO) → LaCl2(CO)⁺ + Cl⁻ + e⁻", "eV": {"ωB97M-V": 7.6, "PBE0-D3(BJ)": 7.59, "r²SCAN-D4": 7.58, "B2GP-PLYP-D3(BJ)": 7.64, "CCSD(T)": 7.62}, "agreement": "They agree on its sign, and span 0.06 eV (1% of ωB97M-V's).", "of_which_eV": {"zero-point": -0.03, "spin–orbit": 0.01}}]}, {"parts": [{"species": "LaCl3", "name": "lanthanum trichloride", "spins": {"LaCl3": "singlet", "LaCl3⁺": "doublet", "LaCl3⁻": "doublet"}, "in_ωB97M-V_eV": {"adiabatic ionisation energy": 10.12, "adiabatic electron affinity": 1.35}}, {"species": "CO", "name": "carbon monoxide", "spins": {"CO": "singlet", "CO⁺": "doublet"}, "in_ωB97M-V_eV": {"adiabatic ionisation energy": 14.21}, "notes": ["No form of CO⁻ was found that holds its electron and lies less than 1 eV above CO, in ωB97X-D3(BJ) and without zero-point energy."]}], "thresholds": [{"bond dissociation energy at 0 K": "LaCl3(CO) → LaCl3 + CO", "eV": {"ωB97M-V": 0.46, "PBE0-D3(BJ)": 0.48, "r²SCAN-D4": 0.48, "B2GP-PLYP-D3(BJ)": 0.54, "CCSD(T)": 0.47}, "agreement": "They agree on its sign, and span 0.08 eV (17% of ωB97M-V's).", "of_which_eV": {"zero-point": -0.05, "spin–orbit": 0.0}}, {"dissociative ionisation": "e⁻ + LaCl3(CO) → LaCl3⁺ + CO + 2 e⁻", "eV": {"ωB97M-V": 10.58, "PBE0-D3(BJ)": 10.43, "r²SCAN-D4": 10.35, "B2GP-PLYP-D3(BJ)": 10.65, "CCSD(T)": 10.67}, "agreement": "They agree on its sign, and span 0.32 eV (3% of ωB97M-V's).", "of_which_eV": {"zero-point": -0.04, "spin–orbit": -0.01}, "dissociation_energy_of_LaCl3(CO)⁺_into_these_in_ωB97M-V_eV": 0.58}, {"dissociative ionisation": "e⁻ + LaCl3(CO) → LaCl3 + CO⁺ + 2 e⁻", "eV": {"ωB97M-V": 14.68, "PBE0-D3(BJ)": 14.46, "r²SCAN-D4": 14.32, "B2GP-PLYP-D3(BJ)": 14.57, "CCSD(T)": 14.47}, "agreement": "They agree on its sign, and span 0.36 eV (2% of ωB97M-V's).", "of_which_eV": {"zero-point": -0.04, "spin–orbit": 0.0}, "dissociation_energy_of_LaCl3(CO)⁺_into_these_in_ωB97M-V_eV": 4.67}, {"dissociative attachment": "e⁻ + LaCl3(CO) → LaCl3⁻ + CO", "eV": {"ωB97M-V": -0.89, "PBE0-D3(BJ)": -0.97, "r²SCAN-D4": -1.01, "B2GP-PLYP-D3(BJ)": -0.93, "CCSD(T)": -1.02}, "agreement": "They agree on its sign, and span 0.13 eV (15% of ωB97M-V's).", "of_which_eV": {"zero-point": -0.06, "spin–orbit": 0.02}, "dissociation_energy_of_LaCl3(CO)⁻_into_these_in_ωB97M-V_eV": 0.86}, {"ion pair": "e⁻ + LaCl3(CO) → LaCl3⁻ + CO⁺ + e⁻", "eV": {"ωB97M-V": 13.32, "PBE0-D3(BJ)": 13.0, "r²SCAN-D4": 12.83, "B2GP-PLYP-D3(BJ)": 13.1, "CCSD(T)": 12.98}, "agreement": "They agree on its sign, and span 0.49 eV (4% of ωB97M-V's).", "of_which_eV": {"zero-point": -0.05, "spin–orbit": 0.02}}]}], "notes": ["In ωB97M-V the lowest dissociative ionisation here is e⁻ + LaCl3(CO) → LaCl3⁺ + CO + 2 e⁻, at 10.58 eV. It's the lowest in the other methods too.", "In ωB97M-V the lowest dissociative attachment here is e⁻ + LaCl3(CO) → LaCl3⁻ + CO, at -0.89 eV. It's the lowest in the other methods too."]}, "structures": [{"species": "LaCl3(CO)", "spin": "singlet", "in_ωB97X-D3(BJ)": {"parts": [{"part": "La", "count": 1, "Hirshfeld_charge_e": 0.83}, {"part": "Cl", "count": 3, "distances_Å": {"La–Cl": 2.605}, "Hirshfeld_charge_e": -0.33}, {"part": "CO", "count": 1, "distances_Å": {"La–C": 2.813}, "Hirshfeld_charge_e": 0.17}], "angles_degrees": {"C–La–Cl": [83, 85, 86], "Cl–La–Cl": [119]}, "zero_point_energy_eV": 0.26, "harmonic_wavenumbers_cm⁻¹": "26 33 47 68 71 187 226 229 317 339 340 2313", "atoms_Å": "La 0.000 0.000 0.000; Cl 0.781 1.927 1.571; Cl 1.529 -0.729 -1.978; Cl -2.517 -0.667 -0.043; C -0.791 2.125 -1.665; O -1.105 2.980 -2.314"}}, {"species": "LaCl3(CO)⁺", "spin": "doublet", "⟨S²⟩_in_ωB97M-V": 0.76, "starts_relaxed": {"by the learned potential": 20, "by DFT": 9}, "in_ωB97X-D3(BJ)": {"parts": [{"part": "La", "count": 1, "Hirshfeld_charge_e": 1.06, "Hirshfeld_spin": 0.01}, {"part": "Cl", "count": 1, "distances_Å": {"La–Cl": 2.506}, "Hirshfeld_charge_e": -0.21, "Hirshfeld_spin": 0.0}, {"part": "Cl", "count": 1, "distances_Å": {"La–Cl": 2.675}, "Hirshfeld_charge_e": -0.03, "Hirshfeld_spin": 0.49}, {"part": "Cl", "count": 1, "distances_Å": {"La–Cl": 2.691}, "Hirshfeld_charge_e": -0.02, "Hirshfeld_spin": 0.51}, {"part": "CO", "count": 1, "distances_Å": {"La–C": 2.854}, "Hirshfeld_charge_e": 0.2, "Hirshfeld_spin": 0.0}], "angles_degrees": {"C–La–Cl": [77, 83, 135], "Cl–La–Cl": [58, 110, 113]}, "zero_point_energy_eV": 0.266, "harmonic_wavenumbers_cm⁻¹": "16 37 56 65 180 203 223 228 233 333 385 2335", "atoms_Å": "La 0.000 0.000 0.000; Cl -0.601 2.099 1.229; Cl -1.551 -0.252 -2.165; Cl -2.038 -1.755 -0.105; C 1.186 1.834 -1.837; O 1.519 2.636 -2.537"}}, {"species": "LaCl3(CO)⁻", "spin": "doublet", "⟨S²⟩_in_ωB97M-V": 0.75, "starts_relaxed": {"by the learned potential": 20, "by DFT": 8}, "in_ωB97X-D3(BJ)": {"parts": [{"part": "La", "count": 1, "Hirshfeld_charge_e": 0.59, "Hirshfeld_spin": 0.28}, {"part": "Cl", "count": 2, "distances_Å": {"La–Cl": 2.671}, "Hirshfeld_charge_e": -0.4, "Hirshfeld_spin": 0.01}, {"part": "Cl", "count": 1, "distances_Å": {"La–Cl": 2.684}, "Hirshfeld_charge_e": -0.42, "Hirshfeld_spin": 0.02}, {"part": "CO", "count": 1, "distances_Å": {"La–C": 2.535}, "Hirshfeld_charge_e": -0.35, "Hirshfeld_spin": 0.68}], "angles_degrees": {"C–La–Cl": [106, 108, 110], "Cl–La–Cl": [108, 111, 115]}, "zero_point_energy_eV": 0.235, "harmonic_wavenumbers_cm⁻¹": "13i 52 57 64 73 216 232 279 282 295 310 1924", "atoms_Å": "La 0.000 0.000 0.000; Cl 1.156 1.064 2.160; Cl 1.751 -1.491 -1.383; Cl -2.148 -1.516 0.501; C -0.760 1.961 -1.416; O -1.098 2.866 -2.079"}}], "run_times": ["ωB97X-D3(BJ) relaxations of a neutral species, with its vibrations, and its single points in four functionals and with spin–orbit coupling, and its ions at that structure, its Hartree–Fock orbitals and its dipole in small fields, in PySCF, 2 runs (5 to 6 atoms): 759 to 806 s each on 8 vCPUs (AMD EPYC).", "CCSD(T) in a quadruple-zeta basis, in PySCF, 11 runs (5 to 6 atoms): 139 to 4,878 s each on 16 vCPUs (AMD EPYC, Intel Xeon).", "CCSD(T) in a quadruple-zeta basis, in PySCF, with no result as it passed its time limit: 21,604 s on 16 vCPUs (AMD EPYC).", "CCSD(T) in a quadruple-zeta basis, in PySCF (6 atoms): 3,286 s on 32 vCPUs (AMD EPYC).", "search over the ions' shapes, conformers and spins, with the learned potential OrbMol-v2, 3 runs (4 to 6 atoms): 17 to 27 s each on 4 vCPUs (AMD EPYC).", "ωB97X-D3(BJ) relaxations of a cation, with its vibrations, and its single points in four functionals and with spin–orbit coupling, in PySCF, 2 runs (5 to 6 atoms): 370 to 1,113 s each on 8 vCPUs (AMD EPYC).", "ωB97X-D3(BJ) relaxations of an anion, with its vibrations, and its single points in four functionals and with spin–orbit coupling, in PySCF, 2 runs (5 to 6 atoms): 844 to 1,235 s each on 8 vCPUs (AMD EPYC).", "ωB97X-D3(BJ) relaxations of a cation, with a single point in ωB97M-V, in PySCF (6 atoms): 67 s on 4 vCPUs (AMD EPYC).", "search over shapes, conformers and spins, with the learned potential OrbMol-v2 (5 atoms): 35 s on 4 vCPUs (AMD EPYC).", "ωB97X-D3(BJ) relaxations of a cation, with its vibrations, and its single points in four functionals and with spin–orbit coupling, in PySCF, 4 runs (1 to 5 atoms): 14 to 584 s each on 4 vCPUs (AMD EPYC).", "ωB97X-D3(BJ) relaxations of a neutral species, with its vibrations, and its single points in four functionals and with spin–orbit coupling, and its ions at that structure, its Hartree–Fock orbitals and its dipole in small fields, in PySCF, 3 runs (1 to 4 atoms): 20 to 507 s each on 4 vCPUs (AMD EPYC, Intel Xeon).", "CCSD(T) in a quadruple-zeta basis, in PySCF, 5 runs (1 to 2 atoms): 6 to 11 s each on 4 vCPUs (AMD EPYC).", "ωB97X-D3(BJ) relaxations of an anion, with its vibrations, and its single points in four functionals and with spin–orbit coupling, in PySCF, 2 runs (1 to 4 atoms): 13 to 550 s each on 4 vCPUs (AMD EPYC).", "CCSD(T) in a quadruple-zeta basis, in PySCF, 6 runs (4 atoms): 153 to 1,689 s each on 8 vCPUs (AMD EPYC, Intel Xeon).", "ωB97X-D3(BJ) relaxations of an anion, in PySCF (2 atoms): 14 s on 4 vCPUs (AMD EPYC)."]}